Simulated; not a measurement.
{"formula": "Ti3Al", "space_group": "P6_3/mmc", "property": "shifts of the vibrations at Γ with pressure", "method": {"name": "harmonic modes at Γ, from force constants by perturbation theory in r²SCAN, in cells with 2% less and more volume, with the shape and atoms relaxed", "program": "Our DFT code, with our own scripts for the modes and their slopes", "known_error": "In our only test on a metal, Sb, the slope was nearly twice the measured one, while in 14 insulators without moments, half of 62 measured slopes, all under 10 cm⁻¹ per GPa, were met within 0.4."}, "notes": ["A Grüneisen parameter is −d ln ν/d ln V, and a slope is that times the frequency over the bulk modulus, both at zero pressure and 0 K.", "In our tests, two codes' Grüneisen parameters differed by up to 0.15 for lines above 170 cm⁻¹, and mostly by up to 0.4 for those from 90 to 150, and none under 90 was compared. For a line near 90 cm⁻¹ that pressure softens fast, they were −5.9 and −4.4.", "The k-points can move a metal's low modes far: in our tests a denser mesh raised one by half in one metal, and made a large imaginary one real in another."], "caution": "Some of these results are doubtful; see the notes after them.", "values": {"highest_mode_slope_cm-1_per_GPa": 4.4, "highest_mode_gruneisen_parameter": 1.68, "least_gruneisen_parameter_of_modes_from_50_cm-1": 0.6, "modes": [{"frequency_cm-1": 159, "symmetry": "E2g", "allowed_in": "Raman", "gruneisen_parameter": 0.6, "slope_cm-1_per_GPa": 0.8, "kinetic_energy_and_motion": "Ti 94%"}, {"frequency_cm-1": 166, "symmetry": "E1g", "allowed_in": "Raman", "gruneisen_parameter": 1.1, "slope_cm-1_per_GPa": 1.5, "kinetic_energy_and_motion": "Ti 100%"}, {"frequency_cm-1": 174, "symmetry": "B1g", "allowed_in": "neither Raman nor infrared", "gruneisen_parameter": 1.8, "slope_cm-1_per_GPa": 2.6, "kinetic_energy_and_motion": "Ti 90%"}, {"frequency_cm-1": 181, "symmetry": "E2g", "allowed_in": "Raman", "gruneisen_parameter": 0.82, "slope_cm-1_per_GPa": 1.2, "kinetic_energy_and_motion": "Ti 85%, Al 15%"}, {"frequency_cm-1": 197, "symmetry": "A2g", "allowed_in": "neither Raman nor infrared", "gruneisen_parameter": 1.16, "slope_cm-1_per_GPa": 1.9, "kinetic_energy_and_motion": "Ti 100%"}, {"frequency_cm-1": 221, "symmetry": "E2u", "allowed_in": "neither Raman nor infrared", "gruneisen_parameter": 1.48, "slope_cm-1_per_GPa": 2.7, "kinetic_energy_and_motion": "Ti 100%"}, {"frequency_cm-1": 265, "symmetry": "E1u", "allowed_in": "infrared", "gruneisen_parameter": 1.17, "slope_cm-1_per_GPa": 2.5, "kinetic_energy_and_motion": "Ti 94%"}, {"frequency_cm-1": 272, "symmetry": "A1g", "allowed_in": "Raman", "gruneisen_parameter": 1.55, "slope_cm-1_per_GPa": 3.5, "kinetic_energy_and_motion": "Ti 100%"}, {"frequency_cm-1": 285, "symmetry": "B2u", "allowed_in": "neither Raman nor infrared", "gruneisen_parameter": 1.47, "slope_cm-1_per_GPa": 3.5, "kinetic_energy_and_motion": "Ti 100%"}, {"frequency_cm-1": 287, "symmetry": "B1u", "allowed_in": "neither Raman nor infrared", "gruneisen_parameter": 1.06, "slope_cm-1_per_GPa": 2.5, "kinetic_energy_and_motion": "Ti 100%"}, {"frequency_cm-1": 298, "symmetry": "B1g", "allowed_in": "neither Raman nor infrared", "gruneisen_parameter": 1.64, "slope_cm-1_per_GPa": 4.0, "kinetic_energy_and_motion": "Al 90%"}, {"frequency_cm-1": 303, "symmetry": "A2u", "allowed_in": "infrared", "gruneisen_parameter": 1.48, "slope_cm-1_per_GPa": 3.7, "kinetic_energy_and_motion": "Al 84%, Ti 16%"}, {"frequency_cm-1": 307, "symmetry": "E1u", "allowed_in": "infrared", "gruneisen_parameter": 1.65, "slope_cm-1_per_GPa": 4.2, "kinetic_energy_and_motion": "Al 78%, Ti 22%"}, {"frequency_cm-1": 320, "symmetry": "E2g", "allowed_in": "Raman", "gruneisen_parameter": 1.68, "slope_cm-1_per_GPa": 4.4, "kinetic_energy_and_motion": "Al 79%, Ti 21%"}], "bulk_modulus_GPa": 121, "percent_change_of_axes_for_1_percent_of_volume": {"a": 0.35, "c": 0.3}}, "measured": ["Measured: bulk modulus 113 GPa."], "structure": {"cell": {"a": 5.747, "c": 4.631}, "sites": [["Ti", "6h", 0.8298, 0.6596, 0.25], ["Al", "2c", "1/3", "2/3", 0.25]], "relaxed_in": "r²SCAN", "starting_structure": "a calculated one from the Materials Project"}, "ground_state": {"method": "r²SCAN", "program": "our DFT code", "energy_above_hull_meV_per_atom": 0, "magnetic_order": "none"}, "notes_on_the_results": {"notes": ["If it's really a metal, free electrons largely hide the infrared lines.", "A separate calculation of its harmonic spectrum, by frozen waves, found no imaginary mode at its own wavevectors.", "The remaining notes are on the crystal's structure and ground state.", "Only estimates put some other structures of this formula higher, so one may still be lower. They rest partly on a stored DFT result in VASP's r²SCAN, shifted by a fit to the scale of our DFT code's r²SCAN, and partly on a structure that a learned potential relaxed, and DFT didn't."]}, "run_times": {"this_property": ["Our DFT code, r²SCAN relaxation in a fixed cell, 5 runs (8 atoms, 891 k-points): from 4 s (1 step) to 12 s (3 steps) on 16 vCPUs (AMD EPYC), summing to 37 s.", "Our DFT code, r²SCAN DFPT Γ-point phonons with their ground state, 3 runs (8 atoms, 891 k-points): 3.8 to 4.0 min each on 16 vCPUs (AMD EPYC), summing to 12 min.", "Together these used 3.3 vCPU-hours."]}}